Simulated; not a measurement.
{"formula": "TlCuThSe3", "space_group": "Cmcm", "property": "point defect", "of": {"defect": "Th on Cu's site"}, "method": {"name": "DD-RSH-CAM supercell at one k-point, with the atoms held where r²SCAN+rVV10 left them after a search in PBEsol, and corrected for its size", "program": "VASP 6.6.1, with our DFT code for the band gap and the permittivities, and pydefect 0.10.1 for the correction"}, "notes": ["Charges from +3 to −3 were calculated, in a supercell of 48 atoms whose images lie 9.5 Å apart. There, at one mean-value k-point, away from Γ, VASP relaxed 34 defect structures with PBEsol, and then, with r²SCAN+rVV10, the best at each charge that the defect held. A relaxation stops, often at its first step in the second functional, once it is predicted to gain under 4 meV more in the first or 8 meV in the second, and that gain is counted. One that runs out of steps may have up to 50 meV left. The size correction (after Kumagai and Oba) uses a static permittivity of 15 to 21 by axis.", "The remaining notes are on the crystal's structure and ground state.", "r²SCAN+rVV10 puts Cu's and Ag's filled d levels too high, so such a compound's gap is typically 0.6 to 1.1 eV too narrow, and can close."], "caution": "Some of these results are doubtful; see the notes after them.", "structure": {"cell": {"a": 4.173, "b": 14.232, "c": 10.887}, "sites": [["Tl", "4c", 0, 0.2518, 0.25], ["Cu", "4c", 0, 0.5343, 0.25], ["Th", "4a", 0, 0, 0], ["Se", "4c", 0, 0.9328, 0.25], ["Se", "8f", 0, 0.367, 0.5664]], "relaxed_in": "r²SCAN+rVV10", "starting_structure": "a measured one from the Crystallography Open Database"}, "values": {}, "ground_state": {"method": "r²SCAN+rVV10", "program": "our DFT code", "energy_above_hull_meV_per_atom": 0, "magnetic_order": "none"}, "notes_on_the_results": {"notes": ["VASP then ran DD-RSH-CAM on five of the defect's structures and on the perfect cell, with the atoms held. Those are the states that were stable in r²SCAN or might become so, with any other spin that lay lowest in PBEsol but that neither of the two could hold, and the hybrid hasn't tested any other charge. The valence-band top is the perfect cell's highest level, moved by r²SCAN's step from its k-point to the true top, and the gap of 2.3 eV is DD-RSH-CAM's by our DFT code. These values leave out spin–orbit coupling, which narrows the ground state's gap by 0.02 eV. DD-RSH-CAM's share of exact exchange falls from 100% at short range to 13% at long range, which is the inverse of the crystal's electronic permittivity, and is half way between at 0.4 Å. Where a band edge is made of f levels, DD-RSH-CAM's gap can be far too wide. In our tests of CeO₂ and ThO₂, whose f shells are empty, it is 5.0 and 7.3 eV, where HSE06 gives 3.6 and 6.1. In our tests DD-RSH-CAM gives Cu₂O its measured gap, but makes those of CuCl, CuBr and CuI 0.5 to 0.8 eV too wide.", "Its levels in DD-RSH-CAM aren't settled, since at a charge of 0 a carrier has a wide orbital, which in so small a cell gains up to 0.2 eV too much by exchange with itself.", "Counting from the valence-band top, the study from r²SCAN+rVV10's energies, in HSE06's gap of 2.3 eV, has (+3/+2) at 0.96 eV; (+2/+1) at 1.53 eV; (+1/0) at 1.76 eV; (0/−3) unsettled at 2.26 eV. That puts (+3/+2) 1.30 eV, (+2/+1) 0.73 eV and (+1/0) 0.50 eV below HSE06's conduction-band bottom.", "These further numbers aren't settled. By DD-RSH-CAM's own states, at +3, +2, +1, 0 and −3, (+3/+2) lies 1.14 eV below the conduction-band bottom, (+2/+1) lies 0.69 eV below the conduction-band bottom and (+1/0) lies 0.32 eV below the conduction-band bottom. The energy of so spread an electron depends on the cell. At its one k-point, the perfect crystal's lowest empty level lies 0.32 eV above the conduction-band bottom, and the electron gains up to 0.22 eV by exchange with itself."], "on_the_method": {"known_error": "This sort of defect wasn't checked systematically, but donors' levels deeper than 0.1 eV were 0.4 eV from measured ones on average, and anion vacancies' 0.2 eV."}}, "run_times": {"this_property": ["Our DFT code, r²SCAN DFPT permittivity and Born charges with their ground state (12 atoms, 81 k-points, further k-points of its own for the field's response): 39 s on 16 vCPUs (AMD EPYC).", "Our DFT code, RPA@r²SCAN dielectric matrix at one q-point with its ground state (12 atoms, 3 k-points, 1,349 empty bands, 150 eV screening cutoff): 39 s on 16 vCPUs (Intel Xeon).", "Our DFT code, DD-RSH-CAM single point (12 atoms, 48 k-points): 2.1 min on 16 vCPUs (AMD EPYC).", "Our DFT code, DD-RSH-CAM's screened stand-in single point with band energies (12 atoms, 48 k-points, bands at 2 k-points): 4.9 min on 16 vCPUs (Intel Xeon).", "Our DFT code, r²SCAN single point, 2 runs (12 atoms): 15 s (48 k-points) and 26 s (144 k-points) on 4 vCPUs (AMD EPYC).", "Our DFT code, r²SCAN single point with band energies (12 atoms, 48 k-points, bands at 52 k-points): 11 s on 16 vCPUs (AMD EPYC).", "Our DFT code, r²SCAN single point with band energies (12 atoms, 48 k-points, bands at 16 k-points): 23 s on 4 vCPUs (AMD EPYC).", "Our DFT code, HSE06 single point with band energies (12 atoms, 48 k-points, bands at 2 k-points): 3.6 min on 16 vCPUs (Intel Xeon).", "Our DFT code, r²SCAN single point with band energies (12 atoms, 81 k-points, bands at 4 k-points): 17 s on 4 vCPUs (Intel Xeon).", "Our DFT code, r²SCAN DFPT Γ-point phonons, permittivity and Born charges with their ground state (12 atoms, 81 k-points, further k-points of its own for the field's response): 50 s on 16 vCPUs (AMD EPYC).", "pydefect, finite-size charge corrections, 43 runs: 1 to 4 s each on 4 vCPUs, summing to 91 s.", "Its runs, timed or not, include those on the perfect crystal, and the semilocal search for the defect's structures."]}}